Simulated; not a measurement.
{"formula": "La2RuB10", "space_group": "Pbam", "property": "Bader charges", "method": {"name": "r²SCAN, with Bader's analysis of the density", "program": "our DFT code", "known_error": "In our tests on over 100 crystals, our DFT code's and VASP's mean charges of an element differed by 0.01 e in the median, and by about 0.3 e at most, in perchlorates, where our DFT code's match a calculation with all the electrons."}, "notes": ["A Bader charge is not an oxidation state: in a salt it's usually smaller, and in an alloy it also counts how the atoms share the space.", "Our own script averages the atoms' charges, and gives any maximum of the density on a bond between two like atoms of a non-metal or metalloid to those atoms.", "Electrons between the atoms, as in an electride, count as an atom's unless the density has a maximum there."], "structure": {"cell": {"a": 5.795, "b": 11.536, "c": 4.244}, "sites": [["La", "4g", 0.2203, 0.3688, 0], ["Ru", "2b", 0, 0, 0.5], ["B", "4h", 0.059, 0.192, 0.5], ["B", "4h", 0.1207, 0.5428, 0.5], ["B", "4h", 0.1358, 0.697, 0.5], ["B", "8i", 0.2208, 0.1178, 0.2027]], "relaxed_in": "r²SCAN", "starting_structure": "a calculated one from the Alexandria database"}, "values": {"mean_charges_e": {"La": 1.76, "Ru": -0.18, "B": -0.34}, "mean_basin_volumes_Å3": {"La": 18.9, "Ru": 15.7, "B": 8.8}}, "ground_state": {"method": "r²SCAN", "program": "our DFT code", "energy_above_hull_meV_per_atom": 0, "magnetic_order": "none"}, "run_times": {"this_property": ["Our DFT code, r²SCAN single point with Bader charges (26 atoms, 288 k-points): 26 s on 16 vCPUs (AMD EPYC)."]}}